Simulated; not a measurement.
{"formula": "Sr2YCu2CrO8", "space_group": "P4/mmm", "property": "Bader charges", "method": {"name": "r²SCAN+U (U = 3 eV on Cu and 1 eV on Cr), with Bader's analysis of the density", "program": "our DFT code", "known_error": "In our tests on over 100 crystals, our DFT code's and VASP's mean charges of an element differed by 0.01 e in the median, and by about 0.3 e at most, in perchlorates, where our DFT code's match a calculation with all the electrons."}, "notes": ["Sites are numbered by element in the order of the structure's list, and are given only where an element's atoms differ by 0.05 e or more.", "A Bader charge is not an oxidation state: in a salt it's usually smaller, and in an alloy it also counts how the atoms share the space.", "Our own script averages the atoms' charges, and gives any maximum of the density on a bond between two like atoms of a non-metal or metalloid to those atoms.", "The remaining notes are on the crystal's structure and ground state.", "In our tests on ten oxides and oxychlorides of divalent Cu, the gap in r²SCAN with a U missed measured ones by 0.4 eV on average, and was from 1.0 too narrow to 0.4 too wide.", "r²SCAN+U can choose the wrong magnetic order, or give one to a crystal that really has none."], "caution": "The crystal's structure or ground state is in some doubt; see the notes after the results.", "structure": {"cell": {"a": 3.848, "c": 11.027}, "sites": [["Sr", "2g", 0, 0, 0.3221], ["Y", "1a", 0, 0, 0], ["Cu", "2h", 0.5, 0.5, 0.1429], ["Cr", "1d", 0.5, 0.5, 0.5], ["O", "2e", 0, 0.5, 0.5], ["O", "2h", 0.5, 0.5, 0.3412], ["O", "4i", 0, 0.5, 0.1301]], "relaxed_in": "r²SCAN+U (U = 3 eV on Cu and 1 eV on Cr)", "starting_structure": "a calculated one from the Alexandria database"}, "values": {"mean_charges_e": {"Sr": 1.65, "Y": 2.23, "Cu": 1.12, "Cr": 2.21, "O": -1.25}, "charges_of_unlike_sites_e": {"O1": -1.23, "O2": -1.12, "O3": -1.32}, "mean_basin_volumes_Å3": {"Sr": 15.8, "Y": 11.8, "Cu": 9.2, "Cr": 6.2, "O": 11.9}}, "ground_state": {"method": "r²SCAN+U", "program": "our DFT code", "energy_above_hull_meV_per_atom": 71, "magnetic_order": "antiferromagnetic"}, "notes_on_the_results": {"notes": ["The remaining notes are on the crystal's structure and ground state.", "Against the structure on which the magnetic orders were first compared, the lowest one's relaxation strains the crystal by up to 2.6% and shifts atoms by up to 0.09 Å."]}, "run_times": {"this_property": ["Our DFT code, r²SCAN+U single point with Bader charges (28 atoms, 128 k-points, spin-polarised): 60 s on 16 vCPUs (Intel Xeon)."]}}